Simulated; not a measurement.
{"formula": "Mg4Rh2SnGe", "space_group": "P-6m2", "property": "plasma frequency and Fermi velocity", "method": {"name": "r²SCAN", "program": "The DFT code and BoltzTraP2 26.3.1", "known_error": "In our tests on 28 metals, its plasma frequencies missed the measured ones by 13% in the median and were mostly too high, most of all in the magnets Fe and FeSn, at 1.7 and 2.6 times the measured."}, "notes": ["BoltzTraP2 interpolated the bands from 728 irreducible k-points. The sums over the Fermi surface are at 300 K, without spin–orbit coupling. The plasma frequency is Drude's, unscreened. All electrons are taken to have one mean free path λ, which isn't calculated. Correlations that make electrons heavier are left out."], "values": {"plasma_frequency_eV": 5.01, "rms_fermi_velocity_1e5_m_per_s": 7.64, "resistivity_times_mean_free_path_1e-16_ohm_m2": 16.3, "lowest_plasma_frequency_eV": 1.96, "highest_plasma_frequency_eV": 5.98, "resistivity_times_mean_free_path_along_best_axis_1e-16_ohm_m2": 11.9, "resistivity_times_mean_free_path_along_worst_axis_1e-16_ohm_m2": 62.2}, "structure": {"cell": {"a": 4.41, "c": 8.693}, "sites": [["Mg", "2g", 0, 0, 0.3336], ["Mg", "2h", "1/3", "2/3", 0.1739], ["Rh", "1a", 0, 0, 0], ["Rh", "1d", "1/3", "2/3", 0.5], ["Sn", "1e", "2/3", "1/3", 0], ["Ge", "1f", "2/3", "1/3", 0.5]], "relaxed_in": "r²SCAN", "starting_structure": "a calculated one from the Open Quantum Materials Database"}, "ground_state": {"method": "r²SCAN", "program": "dft", "energy_above_hull_meV_per_atom": 28, "magnetic_order": "none"}, "notes_on_the_results": {"notes": ["The plasma frequency is 5.98 eV in the ab plane and 1.96 along c, with a root mean square of 5.01. On their own k-mesh, these sums have 0.30 states per eV and atom at the Fermi level.", "The resistivity times λ is 11.9 × 10⁻¹⁶ Ω m² in the ab plane and 62.2 along c, with a harmonic mean of 16.3."]}, "run_times": {"this_property": ["r²SCAN single point with band energies, 2 runs (8 atoms, 405 k-points): 20 s (bands at 64 k-points) and 26 s (bands at 135 k-points) on 4 vCPUs (AMD EPYC).", "r²SCAN single point with band energies, 5 runs (8 atoms, 405 k-points): from 10 s (bands at 288 k-points) to 17 s (bands at 320 k-points) on 16 vCPUs (AMD EPYC), summing to 78 s.", "BoltzTraP2, band interpolation and Boltzmann transport, 4 runs (8 atoms): from 7 s (6 bands, 135 irreducible k-points) to 10 s (6 bands, 728 irreducible k-points) on 4 vCPUs (AMD EPYC), summing to 35 s.", "Together these used 26 vCPU-minutes."]}}